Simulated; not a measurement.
{"fragment": "MoCl2", "formula": "MoCl2", "covered_by": "Cl*, 8 in the cell, or 7.1 a nm²", "face": "Mo(110)", "about": "Part of a network of reactions for the thermal atomic layer deposition of Mo on itself. The slab was cut from the crystal at rev-vdW-DF2's lattice (a = 3.149 Å), and is 6.7 Å thick, with its lowest 50% of atoms held. In rev-vdW-DF2's tests of this slab with Cl, CO and an adatom, a finer k-mesh than the energies' moved an energy of adsorption by up to 0.03 eV (1.5%), a wider cell (where the site was the same) by 0.02 eV (0.8%), and more held layers by 0.02 eV (0.9%), where the percentages are of those energies' mean size. ", "method": "Plane-wave PAW DFT in our DFT code. rev-vdW-DF2 made the structures and vibrations, from starts that learned potentials proposed, and r²SCAN+rVV10, optB88-vdW and RPBE are single points on those structures. optB88-vdW is close kin to rev-vdW-DF2, so their agreement shows little. RPBE has no dispersion, so it binds large fragments too weakly, to the slab and to each other. A star marks what is adsorbed. Energies are electronic, with no zero-point energy unless they say so. PET-MAD ran with D3 dispersion. The slab is Mo64, with its lowest 32 atoms held, in a cell of 1.12 nm² by 22.5 Å, with a dipole correction. Its k-mesh is 2×2 shifted for structures and 3×3 for energies, which are extrapolated from a Gaussian smearing of 0.2 eV. Each energy had a search for lower electronic states. rev-vdW-DF2's also tested for a magnet, and the other methods have spin only where it found one. In a bond or a structure the slab's atoms are marked (s) and the layer's (l), and z is from the slab's highest atom under the layer alone. Atoms count as bonded within 1.22 times the sum of their covalent radii plus 0.1 Å, and hollows of different stacking aren't told apart. Wavenumbers are with the slab held still, so by the reduced mass the stretch of a bond to one of its atoms is too low, by up to about half where that atom is much the lighter. The layer is held still too, so the stretch of a heavy atom's bond to one of its light atoms can be several times too low. The layer's copies are spectators, and whatever the equation names is added to them. Every structure has that same count, which stay whole on the slab but are arranged anew, and its energy is taken against the layer alone, as its own search arranged it, which needn't be the lowest way. What is added can squeeze the spectators into the rest of a small cell, which can cost more than on a wide face at this coverage. Only a metal atom that is added, bare or in a complex, may bond to spectators, and not if one of its ligands is their like. Any other bond to one counts as another species, and so as another step. Whether such a layer would form, or last at a process's temperature, isn't tested here.", "the_layer_alone_in_rev-vdW-DF2": {"copies_by_their_bonds": {"Cl to 3 Mo": 8}}, "known_errors": ["Against 9 binding energies of H, O and small molecules on Ru, Rh and Ir, derived from measurements, the mean absolute error was 0.33 eV (29% of the mean size) in rev-vdW-DF2, 0.49 (43%) in r²SCAN+rVV10, 0.33 (29%) in optB88-vdW and 0.29 (25%) in RPBE. In rev-vdW-DF2, all of them were too strong. RPBE's error is mostly that of NH₃ and two alkanes, which it binds too weakly or not at all. In rev-vdW-DF2, 7 differences between them of over 0.2 eV (0.61 on average) were 25% off, and 100% had the right sign. So rev-vdW-DF2 missed our pass mark (0.2 eV and 25%, with differences under 50% off and 85% right in sign). Trends between faces are barely tested. No measured case had a halogen, a precursor or a large ligand, or was on Mo or a compound.", "In all 26 whole reactions that were checked against tabulated enthalpies (of metal halides, carbonyls and RuO₄), all four methods put the way from the gaseous precursor to the film too far uphill, by a mean 1.6 to 1.9 eV a molecule (47% to 57% of the mean size). Their spread doesn't show this error, and how it's shared among the steps is unknown.", "That check is of clean faces. Among spectators only two values were checked, water's binding among O on Ru and CO's barrier to burning among O on Rh (with 0.44 of a layer, against the measured 0.5), and the mean absolute error was 0.18 eV (20% of the mean size) in rev-vdW-DF2, 0.33 (37%) in r²SCAN+rVV10, 0.18 (21%) in optB88-vdW and 0.27 (30%) in RPBE. These are too few for a pass.", "A lower arrangement may exist. A fragment that is no step's reactant has seldom had such a start.", "Of 161 random states and tops on covered faces, a search twice as long from another seed found one lower by over 0.1 eV for 29 (18%), by 1.12 eV at most, and only a higher one for 25. It found one for 1 of the 2 that had none.", "In 14 random cases with no spin in the narrower cells, VASP's r²SCAN+rVV10 gave the saddles' heights over their two ends within 0.008 eV of this program's on average (1.0% of their mean size), and 0.04 eV at worst."], "search": "The learned potential PET-MAD relaxed 56 starts, and then 32 changes to the lowest. One more had DFT's state on the clean face, held while the spectators settled. Some were set aside, as it bonded to a spectator (26 starts); it broke up (2 starts). Another learned potential relaxed the lowest again. DFT relaxed 6 of the proposed structures.", "reaction": "Mo(solid) + 2 HCl(g) → MoCl2* + H2(g)", "its_energy_eV": {"covered": {"rev-vdW-DF2": -1.05, "r²SCAN+rVV10": -1.27, "optB88-vdW": -1.15, "RPBE": 0.22, "range": "1.49 eV, 162% of their mean size (0.22 eV without RPBE)", "signs": "differ, but only by RPBE's"}, "clean": {"rev-vdW-DF2": -2.91, "r²SCAN+rVV10": -3.09, "optB88-vdW": -3.1, "RPBE": -2.19}}, "rise_from_the_clean_face_eV": {"rev-vdW-DF2": 1.86, "r²SCAN+rVV10": 1.82, "optB88-vdW": 1.95, "RPBE": 2.41, "range": "0.59 eV, 29% of their mean size (0.13 eV without RPBE)", "signs": "agree"}, "in_rev-vdW-DF2": {"bonded": "Mo to 4 Mo; Cl to 1 Mo", "bonded_on_the_clean_face": "Mo to 4 Mo; Cl to 1 Mo (×2)", "bonds_to_the_slab_Å": {"Mo1–Mo(s)": [2.4, 2.76, 2.77, 2.78], "Cl3–Mo(s)": [2.54]}, "own_bonds_Å": {"Mo1–Cl2": 2.3, "Mo1–Cl3": 2.35}, "bader_charge_e": -0.38, "bader_charges_e": {"Mo1": 0.69, "Cl2": -0.54, "Cl3": -0.53}, "work_function_eV": {"the_layer_alone": 4.63, "with_it": 4.94}, "wavenumbers_cm-1": "64 68 91 107 133 171 183 311 372", "to_the_nearest_spectators_Å": ["Cl3–Cl(l) 3.28", "Cl3–Cl(l) 3.29", "Cl3–Cl(l) 3.31"], "structure_Å": "Mo1 0.00 0.00 1.91; Cl2 0.94 1.32 3.54; Cl3 -1.32 -1.86 2.49; Mo(s) -1.13 -1.60 -0.03; Mo(s) -1.96 0.96 0.19; Mo(s) 1.55 -1.53 0.19; Mo(s) 0.68 0.96 -0.18; Cl(l) -3.79 0.20 1.83; Cl(l) 1.45 -3.50 1.83; Cl(l) -4.27 -3.19 1.82"}, "run_times": ["a search for a fragment's layers with the learned potential PET-MAD (80 atoms): 1,005 s on 16 vCPUs (AMD EPYC).", "anneals by molecular dynamics, and relaxations with a learned potential, and not DFT (72 atoms): 96 s on one shared H100.", "relaxations with a learned potential, and not DFT, 2 runs (72 to 75 atoms): 2 to 3 s each on one shared H100.", "rev-vdW-DF2 relaxation of a slab in our DFT code, 11 runs (72 to 75 atoms): 44 to 517 s each on 16 vCPUs (AMD EPYC, Intel Xeon).", "rev-vdW-DF2 single point on a slab in our DFT code, with a search for lower electronic states, 4 runs (72 to 75 atoms): 34 to 586 s each on 16 vCPUs (AMD EPYC, Intel Xeon).", "a search for a fragment's poses with the learned potential PET-MAD (67 atoms): 93 s on 16 vCPUs (AMD EPYC).", "a search for a fragment's poses among spectators with the learned potential PET-MAD (75 atoms): 199 s on 16 vCPUs (AMD EPYC).", "a search for spectators' places around a held fragment with the learned potential PET-MAD (75 atoms): 99 s on 16 vCPUs (Intel Xeon).", "r²SCAN+rVV10 single point on a slab in our DFT code, with a search for lower electronic states, 2 runs (72 to 75 atoms): 122 to 130 s each on 16 vCPUs (AMD EPYC).", "optB88-vdW single point on a slab in our DFT code, with a search for lower electronic states, 2 runs (72 to 75 atoms): 35 to 104 s each on 16 vCPUs (AMD EPYC).", "RPBE single point on a slab in our DFT code, with a search for lower electronic states, 2 runs (72 to 75 atoms): 31 to 86 s each on 16 vCPUs (AMD EPYC, Intel Xeon).", "rev-vdW-DF2 force constants of an adsorbate by finite differences in our DFT code (75 atoms): 333 s on 16 vCPUs (Intel Xeon)."]}